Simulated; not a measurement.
{"formula": "Sc2O3", "space_group": "Ia-3", "property": "the electronic and static permittivities, Born charges and optical vibrations at Γ", "method": {"name": "the dielectric response, starting from the crystal as relaxed in r²SCAN+D3", "program": "our DFT code", "run_in": "r²SCAN+D3", "as_run": ["Our DFT code calculated the response to a field and the vibrations at Γ by perturbation theory in r²SCAN+D3, for the relaxed crystal."], "by_quantity": ["birefringence: r²SCAN+D3, of the electrons alone, at long wavelengths; in size", "refractive index: r²SCAN+D3, of the electrons alone, at long wavelengths"], "in_general": "Perturbation theory gives the electronic permittivity and, except in most magnets, the Born charges. Where it can't take the ground state's functional, another stands in. Harmonic vibrations give the ions' part. Against measurements, r²SCAN's electronic permittivity was typically 5% off (HSE06's 2%), at worst 31% high or 66% low, and the top frequency 3%. Across 120 crystals, r²SCAN's static permittivity was typically 4% off below 20, and 21% above. Our DFT code gives the electrons' response and force constants. A repeat uses VASP. Our own scripts take slopes where runs give only forces or Berry phases, impose symmetry and sum rules, find the modes, and apply Gonze and Lee's formulas."}, "notes": ["Our DFT code calculated the response to a field and the vibrations at Γ by perturbation theory in r²SCAN+D3, for the relaxed crystal."], "structure": {"cell": {"a": 9.807}, "sites": [["Sc", "8a", 0, 0, 0], ["Sc", "24d", 0.2859, 0, 0.25], ["O", "48e", 0.0954, 0.1417, 0.6311]], "relaxed_in": "r²SCAN+D3", "starting_structure": "a measured one from the Crystallography Open Database"}, "values": {"electronic_permittivity": 4.26, "static_permittivity": 15.2, "refractive_index": 2.064, "birefringence": 0, "lowest_optical_vibration_at_Γ_in_cm⁻¹": 164, "highest_vibration_at_Γ_without_the_longitudinal_shift_in_cm⁻¹": 675, "highest_vibration_at_Γ_with_the_longitudinal_shift_in_cm⁻¹": 726}, "notes_on_the_results": {"notes": ["Electronic permittivity ε∞, with the ions held: 4.26. Well below the gap and above the vibrations, the mean gives a refractive index of 2.064.", "Born charges in e, as means over directions: Sc1 +3.86 (principal values +2.91, +4.34 and +4.34), Sc2 +3.72 (principal values +3.34, +3.56 and +4.25), O −2.50 (principal values −3.00, −2.32 and −2.19).", "Static permittivity, with the ions free and the cell held: 15.2. Of the 11.0 that the ions add to the mean, 3.35 comes from the vibration at 361 cm⁻¹ (kinetic energy 79% O and 21% Sc), 3.29 from that at 411 cm⁻¹ (72% O and 28% Sc) and 1.53 from that at 335 cm⁻¹ (67% O and 33% Sc). The lowest vibration that adds 0.1 or more is at 254 cm⁻¹ (93% Sc), and adds 0.26. The polar vibrations' mean frequency, weighted by what each adds and taken over inverse squares, is 362 cm⁻¹.", "Optical vibrations at Γ, without the longitudinal shift, run from 164 to 675 cm⁻¹, and number 117. The lowest one's kinetic energy is 86% Sc and 14% O, and the highest one's 90% O and 10% Sc. With the field that a long polar wave brings, the highest frequency in any direction is 726 cm⁻¹, and that vibration's kinetic energy is 70% O and 30% Sc."]}, "run_times": {"this_calculation": ["Our DFT code, r²SCAN+D3 DFPT Γ-point phonons, permittivity and Born charges with their ground state (40 atoms, 3×3×3 k-mesh): 4.5 min on 16 vCPUs (AMD EPYC)."]}}